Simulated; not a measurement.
{"series": "Knocking atoms off AlN(0001), with NH₂ on three in four of the top Al atoms and NH₃ on the rest, then modified (NH₂ replaced by F: 1 in the cell, or 1.0 per nm²), along the normal", "what_changes": "the kicked atoms", "about": "These values are gathered from the members' own records, and the series may have further members that aren't given here. A pair of members is compared in the methods that have both. The methods disagree on it if two put it in opposite orders, each by more than any stated margin, and it's otherwise too close to tell if one is within that margin. Signs are counted likewise. A percentage is null where the mean size is within the margin. Agreement between methods doesn't show that they're right.", "quantities": [{"quantity": "the least kick that takes it off, in eV", "methods_and_checks": ["Molecular dynamics in r²SCAN in VASP, on few k-points, with each threshold found to within 3%. Where surfaces are compared, each has one site, chosen for its few bonds to the host, and beside a foreign atom if any is. It needn't be the easiest site. A group's atoms all get the same velocity, and the threshold for a recoil of just one of them could be quite different. A sample was searched again in other functionals. Three thresholds in r²SCAN were checked against electron-beam damage. A threshold's largest part is the energy to free an atom, which was checked by 24 elements' cohesive energies, without zero-point or spin–orbit terms. In r²SCAN those are a mean of 0.36 eV (6%) off, and the differences between elements 0.51 eV (25%), of which 94% have the right sign. The three thresholds meet the marks that were set beforehand, and those differences miss theirs, of 20%. Neither check has a surface of this sort, so it's unchecked."], "members": [{"member": "AlF from atom 102, with 3 bonds to N", "note": "AlF(NH₂)₂ leaves. Its own record lists doubts.", "r²SCAN": 15.3}, {"member": "F from atom 141, with 1 bond to Al", "note": "Its own record lists doubts.", "r²SCAN": 8.74, "PBEsol": 8.45, "RPBE": 7.9}]}, {"quantity": "the frozen removal energy, in eV", "methods_and_checks": ["In VASP, on few k-points. The energy to take the kicked atoms far away with every atom frozen, theirs and the slab's, as single points on the r²SCAN structure. The slab and the free atoms are each neutral, and each the lowest that a few starting spins led to. The other methods start from r²SCAN's electronic states, and only rVV10 has long-range dispersion. Nothing relaxes, so it's more than a desorption energy. It can't be measured."], "members": [{"member": "AlF from atom 102, with 3 bonds to N", "note": "Its own record lists doubts.", "r²SCAN": 9.94, "r²SCAN+rVV10": 10.22, "PBEsol": 9.73, "RPBE": 8.3, "HSE06": 9.79}, {"member": "F from atom 141, with 1 bond to Al", "note": "Its own record lists doubts.", "r²SCAN": 7.39, "r²SCAN+rVV10": 7.46, "PBEsol": 7.52, "RPBE": 6.88, "HSE06": 7.13}], "agreement": {"margin": 0.1, "all methods": {"on_each_member's_sign": {"agree": 2, "disagree": 0}, "on_each_pair's_order": {"agree": 1, "disagree": 0}}, "r²SCAN+rVV10 against r²SCAN": {"on_each_member's_sign": {"agree": 2, "disagree": 0}, "on_each_pair's_order": {"agree": 1, "disagree": 0}, "mean_difference": 0.175, "mean_absolute_difference_as_percent_of_the_mean_size": 2.0, "mean_absolute_difference_in_changes_between_members_as_percent_of_their_mean_size": 8.2}, "PBEsol against r²SCAN": {"on_each_member's_sign": {"agree": 2, "disagree": 0}, "on_each_pair's_order": {"agree": 1, "disagree": 0}, "mean_difference": -0.04, "mean_absolute_difference_as_percent_of_the_mean_size": 2.0, "mean_absolute_difference_in_changes_between_members_as_percent_of_their_mean_size": 13.3}, "RPBE against r²SCAN": {"on_each_member's_sign": {"agree": 2, "disagree": 0}, "on_each_pair's_order": {"agree": 1, "disagree": 0}, "mean_difference": -1.07, "mean_absolute_difference_as_percent_of_the_mean_size": 12.4, "mean_absolute_difference_in_changes_between_members_as_percent_of_their_mean_size": 44.3}, "HSE06 against r²SCAN": {"on_each_member's_sign": {"agree": 2, "disagree": 0}, "on_each_pair's_order": {"agree": 1, "disagree": 0}, "mean_difference": -0.205, "mean_absolute_difference_as_percent_of_the_mean_size": 2.4, "mean_absolute_difference_in_changes_between_members_as_percent_of_their_mean_size": 4.3}}}]}